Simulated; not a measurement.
{"formula": "V2Rh9Pd", "space_group": "P4/mmm", "property": "relaxed structure and formation energy", "method": {"name": "r²SCAN", "program": "dft", "known_error": "On alloys and other crystals with few anions or none in our tests, it missed measured formation enthalpies by 0.05 eV per atom and volumes by 1.5% on average. Its competing phases and elements may have used any of our builds. Put on one zero, their energies agreed within 0.13 meV per atom in nine of ten, but about one magnetic run in fifty ended in another state."}, "notes": ["A learned potential took the relaxation's first steps, and DFT finished it. No distortion of lower symmetry was looked for, except any that an order of spins or orbitals brings, so the crystal may be unstable against one.", "The hull is built from a list of measured and predicted phases of these elements, in the same method. Most of those were relaxed by a learned potential and then loosely by DFT, which in a few left the potential's cell as it was.", "In our tests the cohesive energies of 22 transition metals missed by 0.4 eV per atom on average, and a compound carries its elements' errors in proportion.", "The states at the Fermi level are averaged over about 0.1 eV.", "A label such as Rh1 counts that element's sites, in the structure's order.", "The formation energy is relative to bcc V, fcc Rh and fcc Pd (ferromagnetic in r²SCAN, unlike the real metal; the moments lower that metal by about 10 meV per Pd atom).", "Our list of phases has no other structure of this formula, so none was compared."], "structure": {"cell": {"a": 3.793, "c": 11.369}, "sites": [["V", "2g", 0, 0, 0.331], ["Rh", "1c", 0.5, 0.5, 0], ["Rh", "2e", 0, 0.5, 0.5], ["Rh", "2h", 0.5, 0.5, 0.3362], ["Rh", "4i", 0, 0.5, 0.1746], ["Pd", "1a", 0, 0, 0]], "relaxed_in": "r²SCAN", "before_relaxation": {"source": "a calculated one from the Alexandria database", "space_group": "P4/mmm", "cell": {"a": 3.836, "c": 11.46}, "sites": [["V", "2g", 0, 0, 0.3309], ["Rh", "1c", 0.5, 0.5, 0], ["Rh", "2e", 0, 0.5, 0.5], ["Rh", "2h", 0.5, 0.5, 0.3359], ["Rh", "4i", 0, 0.5, 0.1745], ["Pd", "1a", 0, 0, 0]]}}, "values": {"formation_energy_eV_per_atom": -0.269, "energy_above_hull_meV_per_atom": 20, "cohesive_energy_eV_per_atom": 5.47, "band_gap_eV": 0.0, "states_at_fermi_level_per_eV_per_atom": 0.83, "unenhanced_sommerfeld_coefficient_mJ_per_K2_per_mol_of_atoms": 1.96, "density_g_per_cm3": 11.51, "volume_Å3_per_atom": 13.63, "magnetic_order": "none", "dimensions_of_bonding": 3, "is_polar": false, "nearest_neighbours_Å": {"V–Rh": 2.6, "Rh–Rh": 2.64, "Rh–Pd": 2.68}, "neighbours": {"V": "12 Rh (4 at 2.60, 4 at 2.68 and 4 at 2.70 Å) [cuboctahedron]", "Rh1": "4 Pd at 2.68 Å and 8 Rh at 2.75 Å [cuboctahedron]", "Rh2": "8 Rh (4 at 2.66 and 4 at 2.68 Å) and 4 V at 2.70 Å [cuboctahedron]", "Rh3": "8 Rh (4 at 2.64 and 4 at 2.66 Å) and 4 V at 2.68 Å [cuboctahedron]", "Rh4": "2 V at 2.60 Å, 8 Rh (2 at 2.64, 4 at 2.68 and 2 at 2.75 Å) and 2 Pd at 2.75 Å [cuboctahedron]", "Pd": "12 Rh (4 at 2.68 and 8 at 2.75 Å) [cuboctahedron]"}, "shortest_distances_of_other_pairs_Å": {"V–Pd": 3.76, "V–V": 3.79, "Pd–Pd": 3.79}, "lowest_mixture_of_other_formulas": [{"formula": "VRh5", "space_group": "Cmmm", "share_of_atoms": 0.75, "formation_energy_eV_per_atom": -0.291, "structure_is_from": "OQMD"}, {"formula": "VRh3", "space_group": "P6_3/mmc", "share_of_atoms": 0.167, "formation_energy_eV_per_atom": -0.424, "structure_is_from": "the Materials Project"}, {"formula": "Pd", "share_of_atoms": 0.083}], "energy_above_that_mixture_meV_per_atom": 20}, "notes_on_the_results": {"notes": ["The VRh₃ in the mixture lies 9 meV per atom below a measured form, which is in space group Pm-3m (COD 1523066).", "No lower state came from starting with parallel or opposed spins."]}, "run_times": {"relaxation_and_ground_state": ["The learned potential PET-OMat, first guess at the structure, which DFT may not use (12 atoms): 13 s on 4 vCPUs (AMD EPYC).", "r²SCAN single point, 20 runs (12 atoms): from 14 s (196 k-points, light settings) to 62 s (243 k-points, spin-polarised, light settings) on 4 vCPUs (Intel Xeon), summing to 9.8 min.", "r²SCAN single point, 2 runs (24 atoms, spin-polarised, light settings): 21 s (100 k-points) and 34 s (98 k-points) on 16 vCPUs (Intel Xeon).", "r²SCAN relaxation, 2 runs (12 atoms): 12 s (256 k-points, 6 steps) and 17 s (486 k-points, 4 steps) on 16 vCPUs (Intel Xeon).", "r²SCAN single point with band energies (12 atoms, 288 k-points, bands at 126 k-points): 11 s on 16 vCPUs (Intel Xeon).", "Together these used 66 vCPU-minutes."]}}